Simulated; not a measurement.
{"formula": "NiCr2O4", "space_group": "I4_1/amd", "property": "electronic permittivity and Born charges", "method": {"name": "HSE06 perturbation theory, with the ions held, on the structure from r²SCAN+U (U = 2.4 eV on Ni and 1 eV on Cr), in its magnetic order and averaged over that order's domains", "program": "dft", "known_error": "In our tests of HSE06 on 15 magnetic insulators, beside four in which it gave no value or didn't finish, the electronic permittivity was typically 6% from the measured one, and no crystal's mean error was much over 10%, except in two compounds of Eu, whose values were 20 and 51% too high."}, "notes": ["The indices and the reflectance, at normal incidence, hold well below the gap and above the vibrations, and the polarisability is by Clausius and Mossotti's relation. A single permittivity is a mean over directions, and the single index and the reflectance follow from the mean electronic permittivity. The principal indices are listed lowest first, and the birefringence is their spread.", "Tensors have x along a and y in the plane of a and b, and a Born tensor is that of the atom at its site's listed position, with a row for each direction of the field.", "The structure's stability wasn't tested in HSE06.", "The remaining notes are on the crystal's structure and ground state.", "In our tests on oxides, the gap in r²SCAN with a U missed measured ones by 0.5 eV on average, and was about as often too wide as too narrow.", "r²SCAN+U can choose the wrong magnetic order, or give one to a crystal that really has none."], "caution": "The crystal's structure or ground state is in some doubt; see the notes after the results.", "values": {"electronic_permittivity": 4.69, "refractive_index": 2.16, "principal_refractive_indices": [2.153, 2.171, 2.171], "birefringence": 0.017, "reflectance_below_the_gap": 0.135, "electronic_polarisability_Å3_per_formula_unit": 9.51, "electronic_permittivity_tensor": [[4.71, 0, 0], [0, 4.71, 0], [0, 0, 4.64]], "born_charges_e": [{"site": "Ni", "mean": 2.26, "tensor": [[2.27, 0, 0], [0, 2.27, 0], [0, 0, 2.24]]}, {"site": "Cr", "mean": 3.05, "tensor": [[2.51, 0, 0], [0, 3.65, -0.69], [0, -0.74, 3.0]]}, {"site": "O", "mean": -2.09, "tensor": [[-2.13, 0, 0], [0, -2.08, 0], [0, -0.03, -2.06]]}]}, "structure": {"origin_choice": 2, "cell": {"a": 5.96, "c": 8.137}, "sites": [["Ni", "4a", 0, 0.75, 0.125], ["Cr", "8d", 0, 0, 0.5], ["O", "16h", 0, 0.0276, 0.2561]], "relaxed_in": "r²SCAN+U (U = 2.4 eV on Ni and 1 eV on Cr)", "starting_structure": "a measured one from the Crystallography Open Database"}, "ground_state": {"method": "r²SCAN+U", "program": "dft", "energy_above_hull_meV_per_atom": 23, "magnetic_order": "ferrimagnetic", "kind_of_order_is_decided_in_this_method": false}, "notes_on_the_results": {"notes": ["The remaining notes are on the crystal's structure and ground state.", "The magnetic order is undecided, since the states that were compared may fill their orbitals differently.", "In rougher runs, whose k-points may differ, another magnetic order has nearly the lowest one's energy, and a gap in r²SCAN+U that is about 0.4 eV wider.", "In its magnetic order, a distortion strains the crystal by up to 1.9% and shifts atoms by up to 0.07 Å, which is averaged out in the structure that is given."]}, "run_times": {"this_property": ["HSE06 single point (14 atoms, 3×3×3 k-mesh, spin-polarised): 28 s on 16 vCPUs (AMD EPYC).", "HSE06 DFPT permittivity and Born charges with their ground state (14 atoms, 3×3×3 k-mesh, spin-polarised): 16 min on 16 vCPUs (AMD EPYC).", "Together these used 4.4 vCPU-hours."]}}